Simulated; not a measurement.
{"formula": "Y4FeAu", "space_group": "C2/c", "property": "relaxed structure and formation energy", "method": {"name": "r²SCAN", "program": "our DFT code", "known_error": "On magnetic metals in our tests, it missed measured formation enthalpies by 0.08 eV per atom and volumes by 2% on average. Its competing phases and elements may have used any of our builds. Put on one zero, their energies agreed within 0.13 meV per atom in nine of ten, but about one magnetic run in fifty ended in another state."}, "notes": ["A learned potential took the relaxation's first steps, and DFT finished it. No distortion of lower symmetry was looked for, except any that an order of spins or orbitals brings, so the crystal may be unstable against one.", "The values with spin–orbit coupling rest on a further run, with no atom moved and the spins started along c. All the others leave it out. In our tests on six compounds, our DFT code and VASP differed by 0.01 eV per atom on average in the coupling's effect on the formation energy.", "The hull is built from a list of measured and predicted phases of these elements, in the same method. Most of those were relaxed by a learned potential and then loosely by DFT, which in a few left the potential's cell as it was.", "In our tests the cohesive energies of 22 transition metals missed by 0.4 eV per atom on average, and a compound carries its elements' errors in proportion.", "The states at the Fermi level are averaged over about 0.1 eV.", "A label such as Y1 counts that element's sites, in the structure's order.", "The formation energy is relative to hcp Y (ferromagnetic in r²SCAN, unlike the real metal; the moments lower that metal by about 40 meV per Y atom), ferromagnetic bcc Fe and fcc Au.", "Our list of phases has no other structure of this formula, so none was compared.", "r²SCAN puts the magnetic metals Cr, Fe and Co too low in energy beside many of their compounds, so one that has been made can seem unstable, most of all where that element is among its competing phases. In our tests, the formation energies of CoSb, Co₂P, Zr₂Co, HfCo₂, FeGe, FeSi and Cr₃Si lay about 0.1 to 0.2 eV per atom above measured ones, but those of Pt's alloys with Cr or Fe (CrPt₃, FePt, FePt₃ and Fe₃Pt) lay about as far below.", "r²SCAN can give a metal moments that are too large, or that the real one lacks, and can choose the wrong order."], "structure": {"cell": {"a": 9.019, "b": 13.225, "c": 6.321, "beta": 122.23}, "sites": [["Y", "8f", 0.1219, 0.1752, 0.0975], ["Y", "8f", 0.2067, 0.4353, 0.2843], ["Fe", "4e", 0, 0.9994, 0.25], ["Au", "4e", 0, 0.6332, 0.25]], "relaxed_in": "r²SCAN", "before_relaxation": {"source": "a calculated one from the Alexandria database", "space_group": "C2/c", "cell": {"a": 8.912, "b": 13.038, "c": 6.186, "beta": 120.17}, "sites": [["Y", "8f", 0.1153, 0.1734, 0.0857], ["Y", "8f", 0.2165, 0.4339, 0.3071], ["Fe", "4e", 0, 0.999, 0.25], ["Au", "4e", 0, 0.6316, 0.25]]}}, "values": {"formation_energy_eV_per_atom": -0.234, "energy_above_hull_meV_per_atom": 125, "cohesive_energy_eV_per_atom": 4.33, "band_gap_eV": 0.0, "states_at_fermi_level_per_eV_per_atom": 0.74, "unenhanced_sommerfeld_coefficient_mJ_per_K2_per_mol_of_atoms": 1.74, "density_g_per_cm3": 6.34, "volume_Å3_per_atom": 26.57, "magnetic_order": "antiferromagnetic", "kind_of_order_is_decided_in_this_method": true, "net_moment_μB_per_formula_unit": 0.0, "formation_energy_with_spin_orbit_eV_per_atom": -0.248, "band_gap_with_spin_orbit_eV": 0.0, "states_at_fermi_level_with_spin_orbit_per_eV_per_atom": 0.75, "dimensions_of_bonding": 3, "is_polar": false, "nearest_neighbours_Å": {"Y–Fe": 2.85, "Y–Au": 3.0}, "neighbours": {"Y1": "2 Fe at 2.94 and 2.96 Å, 2 Au at 3.06 and 3.14 Å and 8 Y at 3.43 to 3.79 Å", "Y2": "2 Fe at 2.85 and 2.89 Å, 2 Au at 3.00 and 3.15 Å and 7 Y at 3.43 to 3.65 Å", "Fe": "8 Y at 2.85 to 2.96 Å and 2 Fe at 3.16 Å", "Au": "8 Y at 3.00 to 3.15 Å"}, "lowest_mixture_of_other_formulas": [{"formula": "Y2Au", "space_group": "Pnma", "share_of_atoms": 0.5, "formation_energy_eV_per_atom": -0.709, "structure_is_from": "the Materials Project"}, {"formula": "Y", "share_of_atoms": 0.29}, {"formula": "Y6Fe23", "space_group": "Fm-3m", "share_of_atoms": 0.21, "formation_energy_eV_per_atom": -0.017, "structure_is_from": "the Materials Project"}], "energy_above_that_mixture_meV_per_atom": 125}, "run_times": {"relaxation_and_ground_state": ["The learned potential PET-OMat, first guess at the structure, which DFT may not use (12 atoms): 12 s on 4 vCPUs (AMD EPYC).", "Our DFT code, r²SCAN single point, 2 runs (12 atoms): 41 s (120 k-points, light settings) and 44 s (36 k-points, spin-polarised) on 4 vCPUs (Intel Xeon).", "Our DFT code, r²SCAN single point, 21 runs (spin-polarised): from 9 s (12 atoms, 96 k-points, light settings) to 2.2 min (24 atoms, 160 k-points) on 16 vCPUs, summing to 15 min.", "Our DFT code, r²SCAN relaxation, 2 runs (spin-polarised): 63 s (12 atoms, 120 k-points, 6 steps) and 68 s (24 atoms, 60 k-points, 5 steps) on 16 vCPUs (Intel Xeon).", "Our DFT code, r²SCAN single point with band energies (24 atoms, 160 k-points, bands at 130 k-points, spin-polarised): 2.1 min on 16 vCPUs (AMD EPYC).", "Our DFT code, r²SCAN single point with density of states (24 atoms, 40 k-points, 320-point k-mesh for the density of states, spin-polarised): 51 s on 16 vCPUs (AMD EPYC).", "Our DFT code, r²SCAN+SOC single point with density of states (24 atoms, 40 k-points, 320-point k-mesh for the density of states): 7.5 min on 16 vCPUs (Intel Xeon).", "Together these used 7.5 vCPU-hours."]}}